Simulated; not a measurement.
{"formula": "Mo2Be3B2", "space_group": "C2/m", "property": "optical response and colour of a metal", "method": {"name": "r²SCAN", "program": "dft", "known_error": "In our tests on 21 metals, its reflectance near 633 nm missed the measured one by 4 percentage points in the median, but by 19 to 28 in copper, TiN and AuAl₂, and in an earlier test by 38 in VN."}, "notes": ["The spectrum is that of independent particles, without local fields or spin–orbit coupling. The free electrons' damping isn't calculated, but taken as 0.1 eV. The transitions between bands are smeared by 0.1 eV, and their lifetimes, which would smooth peaks and dips, are left out.", "A reflectance is a flat surface's at normal incidence, and the colour is that of its mirror reflection in daylight. They and ε are means over polarisations. The film is free-standing and has that mean ε, and the sunlight is AM1.5G. The sphere is far smaller than the wavelength, and a value for a range is a mean over photon energy. The dip is the lowest clear local minimum from 390 to 750 nm, and its place is only rough.", "The lowest plasmon is taken as the first energy at which ε₁ rises through zero with an ε₂ under 2, or under 5 if that zero is sharp. The strongest peak of energy loss can lie far higher. Over 8 eV ε₁ often grazes zero, so the plasmon can be many eV wide, and another zero could have counted. Its energy hasn't been tested against measurement."], "values": {"unscreened_plasma_energy_of_free_electrons_eV": 3.92, "least_unscreened_plasma_energy_over_polarisations_eV": 3.35, "polarisation_of_plasmon_and_onset": "in the direction in which the crystal conducts best", "lowest_plasmon_eV": 22.6, "interband_onset_eV": null, "reflectance_percent": {"450 nm": 46, "550 nm": 51, "633 nm": 53, "650 nm": 53}, "permittivity_at_633_nm": {"ε1": 3.7, "ε2": 21}, "dip_in_reflectance": {"wavelength_nm": 400, "reflectance_percent": 45}, "interband_ε2": {"0.5 eV": 49, "0.75 eV": 43, "1 eV": 31, "1.25 eV": 25, "1.5 eV": 22, "2 eV": 21, "3 eV": 15, "5 eV": 11}, "colour_CIELAB": {"L*": 77, "a*": 0, "b*": 5, "C*": 5}, "sunlight_absorbed_by_an_opaque_piece_percent": 46, "daylight_through_a_10_nm_film_percent": 24, "width_of_hyperbolic_range_eV": 0.0, "absorption_of_a_small_sphere_in_water_um2_per_um3": {"400 to 700 nm": 12, "700 to 1350 nm": 4.9}, "mean_interband_ε2_from_800_to_2500_nm": 33}, "structure": {"cell": {"a": 8.091, "b": 3.136, "c": 5.257, "beta": 101.53}, "sites": [["Mo", "4i", 0.3746, 0, 0.6675], ["Be", "2a", 0, 0, 0], ["Be", "4i", 0.3151, 0, 0.1438], ["B", "4i", 0.0838, 0, 0.6396]], "relaxed_in": "r²SCAN", "starting_structure": "a calculated one from the Alexandria database"}, "ground_state": {"method": "r²SCAN", "program": "dft", "energy_above_hull_meV_per_atom": 8, "magnetic_order": "none"}, "notes_on_the_results": {"notes": ["The free electrons' plasma energy is 3.92 eV (4.2 along b, 4.1 at 23° from a and 3.4 at 35° from c). The plasmon is given for light polarised in the direction in which the crystal conducts best. That polarisation's ε₁ first rises through zero at 1.51 eV, but with an ε₂ of 29 that is too damped to count as a plasmon. The lowest zero that is sharp, or has little loss, is the plasmon at 22.60 eV.", "For light polarised in the direction in which the crystal conducts best, the ε₂ of the transitions between bands is already over 1 at 0.3 eV, the lowest energy that is looked at, so no onset is given. A clear window, in which it stays under 1 just above the plasmon, is looked for only where the plasmon lies under 5 eV.", "At 633 nm, by axis, ε is −7.5 + 22i along b, 6.0 + 26i at 7° from a and 13 + 16i nearly perpendicular to the ab plane. Depending on the polarisation, the reflectance runs from 39 to 62%, a contrast of 23 points.", "The absorption of a small sphere of it in water has no strong, clear peak between 0.5 and 5 eV, but rises to 43 μm² per μm³ by 5 eV. The sphere's plasmon needs ε₁ near −3.5 and a small ε₂.", "From 5.27 eV to 8 eV, the highest that is looked at, ε₁ is negative for one polarisation and positive for another, and that is the widest of several such stretches. But to count as hyperbolic it has to be larger in size than ε₂ in both, and no such range is 0.05 eV wide. Within that stretch it comes nearest at 6.52 eV, where ε is −2.0 + 6.8i at 46° from a and 2.6 + 8.9i at 35° from c."]}, "run_times": {"this_property": ["r²SCAN single point with independent-particle optics (7 atoms, 972 k-points, 55 bands, k·p interpolation between the k-points): 81 s on 4 vCPUs (Intel Xeon)."]}}